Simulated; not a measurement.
{"formula": "MnS2", "space_group": "Pa-3", "property": "relaxed structure and ground state", "method": {"name": "PBE", "program": "dft", "in_general": "The crystal is relaxed with density functional theory in a plane-wave PAW code, using PBE, a GGA functional, with spin. DFT starts from a learned potential's guess (PET-MAD or PET-OMat) where that lies near the starting structure, and from the starting structure too where the guess goes far. A few collinear magnetic orders are tried wherever a moment survives, and the relaxation keeps the starting symmetry unless such an order lowers it. All this is at 0 K, for perfectly ordered crystals, without zero-point energy, spin–orbit coupling, a Hubbard U or long-range dispersion forces."}, "caution": "Some of these results are doubtful; see the notes after them.", "structure": {"cell": {"a": 5.987}, "sites": [["Mn", "4a", 0, 0, 0], ["S", "8c", 0.398, 0.398, 0.398]], "relaxed_in": "PBE", "starting_structure": "a measured one from the Crystallography Open Database", "before_relaxation": {"space_group": "Pa-3", "cell": {"a": 6.097}, "sites": [["Mn", "4a", 0, 0, 0], ["S", "8c", 0.4012, 0.4012, 0.4012]]}}, "values": {"volume_Å3_per_atom": 17.89, "density_g_per_cm3": 3.68, "formation_energy_eV_per_atom": -0.347, "band_gap_eV": 0.24, "least_direct_gap_eV": 0.45, "magnetic_order": "antiferromagnetic", "net_spin_moment_μB_per_formula_unit": 0.0, "largest_atomic_spin_moment_μB": 3.93}, "measured": ["The calculation began from the structure of COD 9008044 (Zeitschrift fur Kristallographie 89 182 1934)."], "notes_on_the_results": {"notes": ["Relaxed MnS₂: space group Pa-3, 12 atoms in the primitive cell, 17.89 Å³ per atom, 3.68 g/cm³", "Neighbours: Mn has 6 S at 2.53 Å [MnS₆ octahedron, angles 87 to 93°]. S has 1 S at 2.11 Å and 3 Mn at 2.53 Å.", "Formation energy: −0.347 eV per atom, from α-Mn (space group I-43m, taken as ferrimagnetic, unlike the real metal) and orthorhombic S₈ (space group Fddd).", "Magnetism: undecided, since the states that were compared may fill their orbitals differently. The results here are for the one that ends lowest, which is antiferromagnetic, with no net moment. Spins are opposed in 2/3 of the Mn–Mn pairs at 4.23 Å and in 1/3 at 5.99 Å. The moments within atomic spheres, whose radii are about 0.4 of each atom's shortest bond and so grow with it, are Mn ±3.93 μB.", "This is the lowest state found from 15 collinear starts. On the structure relaxed from parallel spins, rougher runs with fewer k-points give the states these energies in meV per Mn, by the share of Mn–Mn pairs that are opposed: this order (2/3 at 4.30 Å and 1/3 at 6.09 Å), −196; 2/3 at 4.30 Å and none at 6.09 Å, −188; half at 4.30 Å and all at 6.09 Å, −169; half at 4.30 Å and 2/3 at 6.09 Å, −166; parallel, 0. With each relaxed and with the full k-points, this state lies 218 meV per Mn below parallel spins. The list leaves out further states, from −140 up.", "The starting symmetry leaves electrons in a partly filled degenerate level, which this order's lower symmetry splits. Parallel spins weren't found with it split alike, so the difference between the two isn't a coupling of spins alone, and isn't counted as one.", "This order shifts atoms by up to 0.04 Å, which is averaged out in the structure above. Before that averaging, Mn has 6 S at 2.50 to 2.58 Å.", "Band gap (PBE): 0.24 eV, indirect. The least direct gap is 0.45 eV. That is in the zone of the magnetic cell, which is twice as large as the crystal's primitive cell and folds its bands."]}, "run_times": {"this_calculation": ["The learned potential PET-OMat, first guess at the structure, which DFT may not use (12 atoms): 10 s on 4 vCPUs (Intel Xeon).", "PBE single point, 18 runs (spin-polarised): from 3 s (12 atoms, 54 k-points, light settings) to 47 s (24 atoms, 64 k-points, light settings) on 4 vCPUs, summing to 4.2 min.", "PBE single point, 4 runs (spin-polarised): from 3 s (24 atoms, 4×4×4 k-mesh, light settings) to 23 s (24 atoms, 216 k-points) on 16 vCPUs (AMD EPYC), summing to 53 s.", "PBE relaxation, 3 runs (spin-polarised): from 21 s (12 atoms, 250 k-points, 5 steps) to 1.9 min (12 atoms, 250 k-points, 6 steps) on 16 vCPUs, summing to 2.9 min.", "PBE single point with band energies, 5 runs (24 atoms, 216 k-points, spin-polarised): from 24 s (bands at 10 k-points) to 70 s (bands at 95 k-points) on 16 vCPUs, summing to 3.8 min.", "Together these used 2.3 vCPU-hours."]}}